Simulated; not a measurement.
{"formula": "Mg5Pd10Si16", "space_group": "F-43m", "property": "shifts of the vibrations at Γ with pressure", "method": {"name": "harmonic modes at Γ, from force constants by perturbation theory in r²SCAN, in cells with 2% less and more volume, with the shape and atoms relaxed", "program": "The DFT code, with our own scripts for the modes and their slopes", "known_error": "In our only test on a metal, Sb, the slope was nearly twice the measured one, while in 14 insulators without moments, half of 62 measured slopes, all under 10 cm⁻¹ per GPa, were met within 0.4."}, "notes": ["A Grüneisen parameter is −d ln ν/d ln V, and a slope is that times the frequency over the bulk modulus, both at zero pressure and 0 K.", "In our tests, two codes' Grüneisen parameters differed by up to 0.15 for lines above 170 cm⁻¹, and mostly by up to 0.4 for those from 90 to 150, and none under 90 was compared. For a line near 90 cm⁻¹ that pressure softens fast, they were −5.9 and −4.4.", "In our tests on 20 non-magnetic metals in r²SCAN, 1.5 times the k-points along each axis changed the highest line's Grüneisen parameter by 3% or less in 18, and by 10 and 14% in the other two.", "The k-points can move a metal's low modes far: in our tests a denser mesh raised one by half in one metal, and made a large imaginary one real in another."], "caution": "Some of these results are doubtful; see the notes after them.", "values": {"highest_mode_slope_cm-1_per_GPa": 7.8, "highest_mode_gruneisen_parameter": 1.99, "least_gruneisen_parameter_of_modes_from_50_cm-1": 0.3, "modes": [{"frequency_cm-1": 84, "symmetry": "T2", "allowed_in": "Raman and infrared", "gruneisen_parameter": 0.7, "slope_cm-1_per_GPa": 0.5, "kinetic_energy_and_motion": "Pd 80%, Mg 16%"}, {"frequency_cm-1": 102, "symmetry": "T1", "allowed_in": "neither Raman nor infrared", "gruneisen_parameter": 1.2, "slope_cm-1_per_GPa": 1.0, "kinetic_energy_and_motion": "Pd 91%"}, {"frequency_cm-1": 103, "symmetry": "T1", "allowed_in": "neither Raman nor infrared", "gruneisen_parameter": 2.0, "slope_cm-1_per_GPa": 1.7, "kinetic_energy_and_motion": "Pd 89%"}, {"frequency_cm-1": 105, "symmetry": "E", "allowed_in": "Raman", "gruneisen_parameter": 1.5, "slope_cm-1_per_GPa": 1.2, "kinetic_energy_and_motion": "Pd 86%"}, {"frequency_cm-1": 126, "symmetry": "A1", "allowed_in": "Raman", "gruneisen_parameter": 0.3, "slope_cm-1_per_GPa": 0.3, "kinetic_energy_and_motion": "Pd 94%"}, {"frequency_cm-1": 129, "symmetry": "T2", "allowed_in": "Raman and infrared", "gruneisen_parameter": 2.2, "slope_cm-1_per_GPa": 2.3, "kinetic_energy_and_motion": "Pd 93%"}, {"frequency_cm-1": 150, "symmetry": "T2", "allowed_in": "Raman and infrared", "gruneisen_parameter": 1.2, "slope_cm-1_per_GPa": 1.5, "kinetic_energy_and_motion": "Pd 71%, Si 28%"}, {"frequency_cm-1": 151, "symmetry": "E", "allowed_in": "Raman", "gruneisen_parameter": 1.2, "slope_cm-1_per_GPa": 1.4, "kinetic_energy_and_motion": "Pd 71%, Si 29%"}, {"frequency_cm-1": 156, "symmetry": "T1", "allowed_in": "neither Raman nor infrared", "gruneisen_parameter": 1.4, "slope_cm-1_per_GPa": 1.8, "kinetic_energy_and_motion": "Pd 63%, Mg 22%"}, {"frequency_cm-1": 160, "symmetry": "T2", "allowed_in": "Raman and infrared", "gruneisen_parameter": 2.5, "slope_cm-1_per_GPa": 3.2, "kinetic_energy_and_motion": "Mg 89%"}, {"frequency_cm-1": 166, "symmetry": "T2", "allowed_in": "Raman and infrared", "gruneisen_parameter": 1.9, "slope_cm-1_per_GPa": 2.6, "kinetic_energy_and_motion": "Pd 84%"}, {"frequency_cm-1": 167, "symmetry": "T1", "allowed_in": "neither Raman nor infrared", "gruneisen_parameter": 1.2, "slope_cm-1_per_GPa": 1.7, "kinetic_energy_and_motion": "Si 93%"}, {"frequency_cm-1": 179, "symmetry": "T2", "allowed_in": "Raman and infrared", "gruneisen_parameter": 1.59, "slope_cm-1_per_GPa": 2.3, "kinetic_energy_and_motion": "Mg 78%"}, {"frequency_cm-1": 183, "symmetry": "A1", "allowed_in": "Raman", "gruneisen_parameter": 1.81, "slope_cm-1_per_GPa": 2.7, "kinetic_energy_and_motion": "Pd 99%"}, {"frequency_cm-1": 184, "symmetry": "T1", "allowed_in": "neither Raman nor infrared", "gruneisen_parameter": 1.85, "slope_cm-1_per_GPa": 2.7, "kinetic_energy_and_motion": "Si 66%, Mg 25%; stretches Pd–Si"}, {"frequency_cm-1": 188, "symmetry": "A2", "allowed_in": "neither Raman nor infrared", "gruneisen_parameter": 1.32, "slope_cm-1_per_GPa": 2.0, "kinetic_energy_and_motion": "Si 100%; stretches Pd–Si"}, {"frequency_cm-1": 195, "symmetry": "A1", "allowed_in": "Raman", "gruneisen_parameter": 2.13, "slope_cm-1_per_GPa": 3.3, "kinetic_energy_and_motion": "Mg 94%"}, {"frequency_cm-1": 196, "symmetry": "T2", "allowed_in": "Raman and infrared", "gruneisen_parameter": 0.5, "slope_cm-1_per_GPa": 0.8, "kinetic_energy_and_motion": "Si 80%, Pd 20%"}, {"frequency_cm-1": 199, "symmetry": "E", "allowed_in": "Raman", "gruneisen_parameter": 2.22, "slope_cm-1_per_GPa": 3.6, "kinetic_energy_and_motion": "Mg 89%"}, {"frequency_cm-1": 204, "symmetry": "T2", "allowed_in": "Raman and infrared", "gruneisen_parameter": 2.28, "slope_cm-1_per_GPa": 3.8, "kinetic_energy_and_motion": "Mg 67%, Pd 23%"}, {"frequency_cm-1": 213, "symmetry": "T1", "allowed_in": "neither Raman nor infrared", "gruneisen_parameter": 2.3, "slope_cm-1_per_GPa": 3.9, "kinetic_energy_and_motion": "Mg 51%, Si 37%"}, {"frequency_cm-1": 243, "symmetry": "T2", "allowed_in": "Raman and infrared", "gruneisen_parameter": 1.59, "slope_cm-1_per_GPa": 3.1, "kinetic_energy_and_motion": "Si 60%, Pd 23%, Mg 17%"}, {"frequency_cm-1": 265, "symmetry": "E", "allowed_in": "Raman", "gruneisen_parameter": 1.73, "slope_cm-1_per_GPa": 3.7, "kinetic_energy_and_motion": "Si 64%, Pd 27%; stretches Pd–Si"}, {"frequency_cm-1": 282, "symmetry": "T1", "allowed_in": "neither Raman nor infrared", "gruneisen_parameter": 1.67, "slope_cm-1_per_GPa": 3.8, "kinetic_energy_and_motion": "Si 98%; stretches Pd–Si"}, {"frequency_cm-1": 298, "symmetry": "T1", "allowed_in": "neither Raman nor infrared", "gruneisen_parameter": 1.51, "slope_cm-1_per_GPa": 3.6, "kinetic_energy_and_motion": "Si 84%, Pd 16%; stretches Pd–Si"}, {"frequency_cm-1": 298, "symmetry": "T2", "allowed_in": "Raman and infrared", "gruneisen_parameter": 1.2, "slope_cm-1_per_GPa": 2.9, "kinetic_energy_and_motion": "Si 89%; stretches Pd–Si"}, {"frequency_cm-1": 312, "symmetry": "T1", "allowed_in": "neither Raman nor infrared", "gruneisen_parameter": 1.65, "slope_cm-1_per_GPa": 4.1, "kinetic_energy_and_motion": "Si 88%; stretches Pd–Si"}, {"frequency_cm-1": 313, "symmetry": "E", "allowed_in": "Raman", "gruneisen_parameter": 1.73, "slope_cm-1_per_GPa": 4.4, "kinetic_energy_and_motion": "Si 91%; stretches Pd–Si"}, {"frequency_cm-1": 321, "symmetry": "T2", "allowed_in": "Raman and infrared", "gruneisen_parameter": 1.91, "slope_cm-1_per_GPa": 4.9, "kinetic_energy_and_motion": "Si 95%; stretches Pd–Si"}, {"frequency_cm-1": 354, "symmetry": "T2", "allowed_in": "Raman and infrared", "gruneisen_parameter": 1.4, "slope_cm-1_per_GPa": 4.0, "kinetic_energy_and_motion": "Si 92%; stretches Pd–Si"}, {"frequency_cm-1": 373, "symmetry": "A1", "allowed_in": "Raman", "gruneisen_parameter": 0.31, "slope_cm-1_per_GPa": 0.9, "kinetic_energy_and_motion": "Si 100%; stretches Si–Si"}, {"frequency_cm-1": 384, "symmetry": "A1", "allowed_in": "Raman", "gruneisen_parameter": 1.64, "slope_cm-1_per_GPa": 5.1, "kinetic_energy_and_motion": "Si 100%; stretches Pd–Si and Si–Si"}, {"frequency_cm-1": 396, "symmetry": "E", "allowed_in": "Raman", "gruneisen_parameter": 1.14, "slope_cm-1_per_GPa": 3.6, "kinetic_energy_and_motion": "Si 95%; stretches Pd–Si"}, {"frequency_cm-1": 397, "symmetry": "T2", "allowed_in": "Raman and infrared", "gruneisen_parameter": 1.59, "slope_cm-1_per_GPa": 5.1, "kinetic_energy_and_motion": "Si 96%; stretches Si–Si and Pd–Si"}, {"frequency_cm-1": 467, "symmetry": "E", "allowed_in": "Raman", "gruneisen_parameter": 1.7, "slope_cm-1_per_GPa": 6.4, "kinetic_energy_and_motion": "Si 99%; stretches Si–Si"}, {"frequency_cm-1": 476, "symmetry": "T2", "allowed_in": "Raman and infrared", "gruneisen_parameter": 1.83, "slope_cm-1_per_GPa": 7.0, "kinetic_energy_and_motion": "Si 100%; stretches Si–Si"}, {"frequency_cm-1": 489, "symmetry": "A1", "allowed_in": "Raman", "gruneisen_parameter": 1.99, "slope_cm-1_per_GPa": 7.8, "kinetic_energy_and_motion": "Si 100%; stretches Si–Si"}], "bulk_modulus_GPa": 124}, "structure": {"cell": {"a": 12.579}, "sites": [["Mg", "4a", 0, 0, 0], ["Mg", "16e", 0.3464, 0.3464, 0.3464], ["Pd", "16e", 0.1271, 0.1271, 0.1271], ["Pd", "24f", 0.2637, 0, 0], ["Si", "16e", 0.5717, 0.5717, 0.5717], ["Si", "48h", 0.1838, 0.1838, 0.955]], "relaxed_in": "r²SCAN", "starting_structure": "a measured one from the Crystallography Open Database"}, "ground_state": {"method": "r²SCAN", "program": "dft", "energy_above_hull_meV_per_atom": 3, "magnetic_order": "none"}, "notes_on_the_results": {"notes": ["If it's really a metal, free electrons largely hide the infrared lines.", "A separate calculation of its harmonic spectrum, by frozen waves, found no imaginary mode at its own wavevectors."]}, "run_times": {"this_property": ["r²SCAN relaxation in a fixed cell, 3 runs (31 atoms, 6×6×6 k-mesh): from 30 s (3 steps) to 42 s (4 steps) on 16 vCPUs (AMD EPYC), summing to 1.7 min.", "r²SCAN DFPT Γ-point phonons with their ground state, 3 runs (31 atoms, 6×6×6 k-mesh): 74 min to 2.2 h each on 16 vCPUs (AMD EPYC), summing to 5.4 h.", "Together these used 87 vCPU-hours."]}}